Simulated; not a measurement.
{"formula": "C18H14O2", "space_group": "P-1", "property": "orbital make-up of the electronic states", "method": {"name": "r²SCAN+rVV10, with Löwdin's projections of the states", "program": "our DFT code", "known_error": "In our tests on 61 crystals, our DFT code and VASP agreed within 0.05 eV on a centre and 1 point on a share nine times in ten, but another choice of orbitals often changes a share by 10 to 60% of itself, and typically moves a centre by 0.1 eV, or by 0.3 for an early metal's d and 0.7 for a metal's p."}, "notes": ["Our DFT code projects the states on free atoms' orbitals, made orthogonal by Löwdin's method, and our own script averages over energy, so counts and shares are approximate.", "A shell's centre is the mean energy of the middle 80% of its filled states, over all its element's atoms, and its marks are the means around their 10% and 90% points. Its count includes its share of the bonds, so a formally empty shell has one too.", "What a shell has below the lowest energy that is counted, as in the 2s bands of N, O and F, is left out, so its count can be short.", "Energies are from the valence-band top, and states are counted down to −12 eV. A shell may have gaps between its marks, so its centre is a mean and needn't be a level. Weight in a distant band can pull a mark far out, and the centre too.", "The shares of the highest filled and the lowest empty state are means over any states that are degenerate with them. Those within 0.3 eV can differ, since a flatter band nearby can outweigh that state.", "The rest of the states lies in shells that aren't named, such as most elements' outer s, or in no orbital, as between the atoms.", "The remaining notes are on the crystal's structure and ground state.", "In a crystal of molecules, the gap in r²SCAN+rVV10 was typically 35 to 45% narrower than by G₀W₀ in our tests."], "values": {"filled_shells": {"C 2p": {"electrons_per_atom": 2.8, "centre_eV": -5.01, "lower_mark_eV": -9.5, "upper_mark_eV": -1.3}, "H 1s": {"electrons_per_atom": 0.7, "centre_eV": -5.9, "lower_mark_eV": -9.8, "upper_mark_eV": -3.3}, "O 2p": {"electrons_per_atom": 4.6, "centre_eV": -4.56, "lower_mark_eV": -8.7, "upper_mark_eV": -1.1}}, "shares_within_0.3_eV_of_the_valence_band_top_percent": {"C 2p": 96, "H 1s": 2, "O 2p": 2, "the rest": 1}, "shares_within_0.3_eV_of_the_conduction_band_bottom_percent": {"C 2p": 76, "O 2p": 20, "the rest": 3}, "shares_of_the_highest_filled_state_percent": {"C 2p": 97, "H 1s": 2, "O 2p": 1, "the rest": 1}, "shares_of_the_lowest_empty_state_percent": {"C 2p": 75, "O 2p": 22, "the rest": 3}}, "structure": {"cell": {"a": 7.596, "b": 8.447, "c": 11.092, "alpha": 79.96, "beta": 71.53, "gamma": 64.39}, "sites": [["C", "2i", 0.0092, 0.214, 0.4256], ["C", "2i", 0.0559, 0.6374, 0.6538], ["C", "2i", 0.0477, 0.4702, 0.3123], ["C", "2i", 0.1712, 0.1763, 0.4734], ["C", "2i", 0.2149, 0.4353, 0.3574], ["C", "2i", 0.2256, 0.2653, 0.9466], ["C", "2i", 0.2468, 0.0866, 0.9257], ["C", "2i", 0.2569, 0.9564, 0.0269], ["C", "2i", 0.2577, 0.045, 0.8079], ["C", "2i", 0.2615, 0.9838, 0.148], ["C", "2i", 0.2716, 0.289, 0.4436], ["C", "2i", 0.2717, 0.7884, 0.0051], ["C", "2i", 0.2713, 0.88, 0.7869], ["C", "2i", 0.2835, 0.8526, 0.2412], ["C", "2i", 0.2771, 0.7539, 0.8835], ["C", "2i", 0.2832, 0.6589, 0.1051], ["C", "2i", 0.29, 0.689, 0.2215], ["C", "2i", 0.3226, 0.5504, 0.3244], ["H", "2i", -0.0028, 0.5875, 0.2527], ["H", "2i", 0.071, 0.8717, 0.5482], ["H", "2i", 0.0787, 0.3363, 0.0128], ["H", "2i", 0.1891, 0.6043, 0.6854], ["H", "2i", 0.2217, 0.0627, 0.5364], ["H", "2i", 0.2385, 0.3422, 0.8568], ["H", "2i", 0.2526, 0.1091, 0.1666], ["H", "2i", 0.259, 0.1409, 0.7289], ["H", "2i", 0.2792, 0.8525, 0.6931], ["H", "2i", 0.2979, 0.8719, 0.3311], ["H", "2i", 0.2884, 0.626, 0.8683], ["H", "2i", 0.2954, 0.5319, 0.0869], ["H", "2i", 0.343, 0.2575, 0.9872], ["H", "2i", 0.4551, 0.3581, 0.4769], ["O", "2i", 0.417, 0.2555, 0.4993], ["O", "2i", 0.445, 0.5353, 0.3828]], "relaxed_in": "r²SCAN+rVV10", "starting_structure": "a measured one from the Crystallography Open Database"}, "ground_state": {"method": "r²SCAN+rVV10", "program": "our DFT code", "energy_above_hull_meV_per_atom": 164, "magnetic_order": "none"}, "notes_on_the_results": {"notes": ["The remaining notes are on the crystal's structure and ground state.", "Its volume ends 7% smaller than in the measured structure from which it began. The calculation leaves out thermal and zero-point expansion."]}, "run_times": {"this_property": ["Our DFT code, r²SCAN+rVV10 single point with density of states (68 atoms, 48 k-points, 432-point k-mesh for the density of states): 7.0 min on 16 vCPUs (Intel Xeon)."]}}